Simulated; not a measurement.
{"formula": "TlNiAu2O6", "space_group": "C2/c", "property": "magnetic ground state among collinear orders", "method": {"name": "r²SCAN+U (U = 2.4 eV on Ni)", "program": "dft", "known_error": "On oxides and halides with a U in our tests, it told rightly whether a magnet has a net moment or is an antiferromagnet in 158 of 184, missed measured ordered moments by 0.3 μB on average, and gave an order to 10 of 11 that really have none. Its competing phases and elements may have used any of our builds. Put on one zero, their energies agreed within 0.13 meV per atom in nine of ten, but about one magnetic run in fifty ended in another state."}, "notes": ["The moments are spins alone, and a site's is that within a sphere whose radius is about 0.4 of its atom's shortest bond.", "A label such as O1 counts that element's sites, in the structure's order.", "The values with spin–orbit coupling rest on a further run, with no atom moved and the spins started along c. All the others leave it out.", "In our tests on oxides, the gap in r²SCAN with a U missed measured ones by 0.5 eV on average, and was about as often too wide as too narrow."], "caution": "Some of these results are doubtful; see the notes after them.", "values": {"magnetic_order": "ferromagnetic", "kind_of_order_is_decided_in_this_method": true, "net_moment_μB_per_formula_unit": 1.0, "magnetisation_T": 0.094, "site_moments_μB": {"Ni": 1.14, "O1": -0.07}, "with_spin_orbit": {"sizes_of_spin_moments_μB": {"Ni": 1.15}, "net_spin_moment_μB_per_formula_unit": 1.01}, "without_it_on_the_same_k_points": {"sizes_of_spin_moments_μB": {"Ni": 1.14}, "net_spin_moment_μB_per_formula_unit": 1.0}, "list_of_orders": [{"order": "parallel spins", "energy_meV_per_magnetic_atom": 0}, {"order": "spins opposed in none of the Ni–Ni pairs at 3.38 Å and 3/4 at 6.30 Å", "energy_meV_per_magnetic_atom": 1.5}, {"order": "spins opposed in half of the Ni–Ni pairs at 3.38 Å and 1/4 at 6.30 Å", "energy_meV_per_magnetic_atom": 1.7}, {"order": "spins opposed in all of the Ni–Ni pairs at 3.38 Å and half at 6.30 Å", "energy_meV_per_magnetic_atom": 2.5}]}, "structure": {"cell": {"a": 11.969, "b": 7.056, "c": 6.048, "beta": 104.98}, "sites": [["Tl", "4e", 0, 0.1352, 0.25], ["Ni", "4e", 0, 0.6074, 0.25], ["Au", "8f", 0.2493, 0.1411, 0.7615], ["O", "8f", 0.0798, 0.1892, 0.6536], ["O", "8f", 0.0826, 0.4133, 0.1282], ["O", "8f", 0.1933, 0.1116, 0.3121]], "relaxed_in": "r²SCAN+U (U = 2.4 eV on Ni)", "starting_structure": "a calculated one from the Alexandria database"}, "ground_state": {"method": "r²SCAN+U", "program": "dft", "energy_above_hull_meV_per_atom": 61}, "notes_on_the_results": {"notes": ["By their coarse meshes of k-points, the list's energies can be several meV off.", "This is the lowest state found from 12 collinear starts. The list's distances and energies, per Ni, are from rougher runs with fewer k-points, on the structure relaxed from parallel spins. With the two compared states relaxed and with the full k-points, the best other state (spins opposed in all of the pairs at 3.38 Å and half at 6.30 Å) lies 1.6 meV per Ni higher. The list leaves out further states, from +2.9 up.", "The electrons with a U may settle in several states, and this is the lowest that a search found in this cell."]}}